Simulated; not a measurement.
{"formula": "CrTe2F", "space_group": "R-3m", "property": "magnetic ground state among collinear orders", "method": {"name": "r²SCAN+rVV10", "program": "dft", "known_error": "On metals of V to Ni other than oxides and halides in our tests, it told rightly whether a magnet has a net moment or is an antiferromagnet in 82 of 96, made strong magnets' net moments 14% too large on average, and gave moments to 13 of 22 that have no magnetic order. Its competing phases and elements may have used any of our builds. Put on one zero, their energies agreed within 0.13 meV per atom in nine of ten, but about one magnetic run in fifty ended in another state."}, "notes": ["The moments are spins alone, and a site's is that within a sphere whose radius is about 0.4 of its atom's shortest bond.", "The values with spin–orbit coupling rest on a further run, with no atom moved and the spins started along c. All the others leave it out.", "The polarisation is averaged over about 0.1 eV.", "Moments that are too large can reverse the polarisation's sign, as they do in iron.", "In our tests, without rVV10, r²SCAN made most magnetic metals' net moments too large, a few by over half. A weak moment can be several times too large, and even a large one may not be real."], "caution": "Some of these results are doubtful; see the notes after them.", "values": {"magnetic_order": "ferromagnetic", "kind_of_order_is_decided_in_this_method": true, "net_moment_μB_per_formula_unit": 2.96, "magnetisation_T": 0.33, "site_moments_μB": {"Cr": 3.12, "Te": -0.08}, "spin_polarisation_at_fermi_level_percent": 64, "with_spin_orbit": {"sizes_of_spin_moments_μB": {"Cr": 3.13}, "net_spin_moment_μB_per_formula_unit": 2.98}, "without_it_on_the_same_k_points": {"sizes_of_spin_moments_μB": {"Cr": 3.12}, "net_spin_moment_μB_per_formula_unit": 2.95}, "list_of_orders": [{"order": "parallel spins", "energy_meV_per_magnetic_atom": 0}, {"order": "spins opposed in none of the Cr–Cr pairs at 4.08 Å, none at 7.07 Å and all at 7.58 Å", "energy_meV_per_magnetic_atom": 12.7}, {"order": "spins opposed in 1/3 of the Cr–Cr pairs at 4.08 Å, 2/3 at 7.07 Å and 1/6 at 7.58 Å", "energy_meV_per_magnetic_atom": 47}, {"order": "spins opposed in 2/3 of the Cr–Cr pairs at 4.08 Å, 1/3 at 7.07 Å and 1/3 at 7.58 Å", "energy_meV_per_magnetic_atom": 83}]}, "structure": {"cell": {"a": 4.084, "c": 21.58}, "sites": [["Cr", "3a", 0, 0, 0], ["Te", "6c", 0, 0, 0.395], ["F", "3b", 0, 0, 0.5]], "relaxed_in": "r²SCAN+rVV10", "starting_structure": "a calculated one from the Alexandria database"}, "ground_state": {"method": "r²SCAN+rVV10", "program": "dft", "energy_above_hull_meV_per_atom": 596}, "notes_on_the_results": {"notes": ["By their coarse meshes of k-points, the list's energies can be several meV off.", "In a separate calculation of its elastic constants at 0 K, a strain lowered the structure's energy, so it came out mechanically unstable. These values are for it undistorted.", "This is the lowest state found from six collinear starts. The list's distances and energies, per Cr, are from rougher runs with fewer k-points, on the structure relaxed from parallel spins. With the full k-points, and relaxed only where that promised a gain, the best other state lies 19.3 meV per Cr higher. The list leaves out further states, from +92 up."]}}